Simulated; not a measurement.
{"formula": "Y4Al4O11", "space_group": "Pm", "property": "refractive index and optical absorption", "method": {"name": "r²SCAN by independent particles, moved to HSE06's gap, without excitons, local fields, phonons or spin–orbit coupling", "program": "dft", "known_error": "In our tests on 54 crystals with direct gaps over 1.2 eV, it missed the refractive index measured below the gap by 3% on average, while Abbe numbers were about a quarter too high, and absorption near the edge was often only half the measured."}, "notes": ["The onsets share the error of HSE06's gap. In our tests on 150 semiconductors to which it gave 1 to 4 eV, HSE06 missed the measured gap by 0.3 eV on average, and was up to about 1 eV too narrow in ionic ones.", "Coordinates of k are in the reciprocal axes of the conventional cell.", "The remaining notes are on the crystal's structure and ground state.", "The gap in r²SCAN is typically 20 to 30% too narrow, by our tests."], "structure": {"cell": {"a": 5.176, "b": 7.346, "c": 5.321, "beta": 90.16}, "sites": [["Y", "1a", 0, 0, 0], ["Y", "1a", 0.4789, 0, 0.5011], ["Y", "1b", 0.4996, 0.5, 0.6038], ["Y", "1b", 0.9801, 0.5, 0.1088], ["Al", "2c", 0.4905, 0.2509, 0.0527], ["Al", "2c", 0.9896, 0.2525, 0.554], ["O", "1a", 0.571, 0, 0.075], ["O", "1a", 0.9085, 0, 0.5735], ["O", "1b", 0.4084, 0.5, 0.0314], ["O", "2c", 0.1967, 0.2087, 0.2599], ["O", "2c", 0.2845, 0.208, 0.7585], ["O", "2c", 0.6969, 0.2939, 0.3463], ["O", "2c", 0.7841, 0.2918, 0.8473]], "relaxed_in": "r²SCAN", "starting_structure": "a calculated one from the Open Quantum Materials Database"}, "values": {"refractive_index_at_long_wavelengths": 2.1, "electronic_permittivity": 4.42, "refractive_index_at_589_nm": 2.21, "refractive_index_at_589_nm_by_polarisation": {"along b": 2.12, "at 40° from c": 2.19, "at 40° from a": 2.31}, "birefringence_at_long_wavelengths": 0.106, "birefringence_at_589_nm": 0.195, "abbe_number": 9.9, "onset_of_direct_absorption_at_1_per_μm_eV": 2.89, "onset_above_band_gap_eV": 0.08, "onset_of_direct_absorption_at_10_per_μm_eV": 3.02, "direct_absorption_at_589_nm_per_μm": 0, "efficiency_of_an_ideal_solar_cell_0.5_μm_thick_by_direct_absorption_percent": 5.7}, "ground_state": {"method": "r²SCAN", "program": "dft", "energy_above_hull_meV_per_atom": 81, "magnetic_order": "none"}, "notes_on_the_results": {"notes": ["Every transition is moved up by 0.55 eV, which makes the least direct gap 2.89 eV, as in HSE06. The band gap in HSE06 is 2.81 eV, and without phonons nothing is absorbed between the two.", "The transition across r²SCAN's least direct gap, at the zone-boundary point k = (0.5, 0.5, −0.5), is allowed: its Kane energy 2|p|²/m is 1.56 eV, as a mean over polarisations.", "Some polarisation reaches 1 per μm at 2.89 eV, and at 3.72 eV all of them do, a spread of 0.82 eV. The first polarisation lies at 41° from a and the last along b, 90° apart.", "Up to 10 eV, the mean ε₂, smoothed, has peaks of 3.8 at 3.9 eV, 0.92 at 5.3 eV and 0.71 at 6.1 eV.", "Sunlight (AM1.5G) offers 3.0 mA/cm² above the band gap of 2.81 eV, of which a film 500 nm thick on a mirror, with no reflection at its front, absorbs 2.5 by direct transitions. With only the radiative loss of a perfect absorber with that gap, a film's efficiency would be 5.7%."]}, "run_times": {"this_property": ["HSE06 single point with band energies (19 atoms, 54 k-points, bands at 7 k-points): 34 s on 16 vCPUs (AMD EPYC).", "r²SCAN single point with independent-particle optics, 2 runs (19 atoms, 90 k-points): 34 s (1 k-point for the optics, 46 empty bands) and 7.9 min (69 empty bands) on 4 vCPUs (AMD EPYC).", "Together these used 43 vCPU-minutes."]}}